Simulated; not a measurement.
{"film": "amorphous GeSe₂", "gas": "N₂", "method": "Plane-wave PAW DFT in VASP 6.6.1, at Γ, in fixed periodic cells with one neutral molecule or atom of the gas. The learned potential PET-MAD-S 1.6, with D3, proposed the sites and paths, and chose the optimiser's steps. Any structure here was then relaxed on r²SCAN+rVV10's own forces, with a cutoff of 400 eV and VASP's standard PAW datasets for most non-metals. Those settings also gave the vibrations, and leave multiple bonds such as N₂'s about 1% too long. Energies are single points at those structures, with more accurate datasets and a cutoff of 600 eV, in r²SCAN+rVV10, rev-vdW-DF2, PBE0-D3(BJ) and r²SCAN. The last lacks long-range dispersion, and any of them may prefer another site or path than the first's. Spin is assumed to be absent. Energies have no zero-point or thermal term, unless they say so.", "cells": "The film is modelled by 6 periodic cells, with no surface, which were chosen from 10 for a low energy and a wide gap. First a learned NEP potential quenched them from the melt at a median of about 0.5 K/ps under 0.3 GPa, and the learned PET-MAD-S 1.6 annealed those. r²SCAN, in an earlier build of our DFT code, then aged each by keeping whichever of over 100 local disturbances lowered it, and r²SCAN+rVV10 relaxed it to zero stress. This case tried 5 of them, with their atoms relaxed again in VASP.", "check_against_measurements": "This case has no verdict of its own. r²SCAN+rVV10's medians, with zero-point energy, were compared with measurements by marks that were set beforehand. For He, Ne, H₂, O₂, Ar and N₂ in plain, melt-quenched amorphous SiO₂ they're 0.07 eV from silica glass's heats of solution on average, and five bind too strongly. That passes the mark of 0.1 eV, but is 64% of their mean size, so it shows little more than that they're small. SiO₂ of ordinary density that was built by bond switching does the same.", "known_errors": "These are in r²SCAN+rVV10, with percentages of the values' mean size. A case's cells scatter by 0.12 eV (33%) on average, as a standard deviation, so a median of five is itself rough. In cells of 22 films, nearly all of light elements, eight k-points, relaxing at the final settings, or single points in a second code (our DFT code) each moved the value by at most 0.006 eV (under 2%) on average, as did eight copies of the cell with one molecule, in the learned potential. A harder search from another seed found a site more than 0.05 eV lower in 1 of 30 cells, by 0.38 eV (57% of that one).", "film_alone": {"atoms_in_a_cell": {"Ge": 34, "Se": 68}, "density_g_per_cm3": 4.17, "median_gap_at_Γ_eV": {"r²SCAN+rVV10": 1.17, "rev-vdW-DF2": 0.94, "PBE0-D3(BJ)": 2.36, "r²SCAN": 1.17}}, "definitions": "A cell's energy of solution is that of moving one molecule or atom from the vacuum to the lowest site found in that cell, and is negative where it binds. The gas has to stay whole, with no new covalent bond, though it may bind to a metal's ion, and H₂O, NH₃, HF and H₂ to any cation. The potential relaxed it from dozens of starts in each cell, and r²SCAN+rVV10 from the lowest few of those. A real film also has rare sites that cells so small lack, which could hold the first of a gas more tightly. The gas's vibrations are harmonic, with the film held. One whose force constant is negative or under 0.05 eV/Å² is listed as soft, and is raised to that wherever it's used. The film's strain energy is that of its atoms as they stand, with the gas taken away, minus the relaxed film's. Two of the film's atoms count as bonded up to 0.33 Å beyond their covalent radii's sum, but not a metal to a metal, Si or Ge, nor two cations that only share an edge. A bond is listed as broken or made only if their distance also changes by more than 0.5 Å.", "cells_with_a_value": 5, "free_gas_in_r²SCAN+rVV10": {"bonds_Å": [1.111], "wavenumbers_per_cm": [2500]}, "median_energy_of_solution_eV": {"r²SCAN+rVV10": -0.2, "rev-vdW-DF2": -0.19, "PBE0-D3(BJ)": -0.23, "r²SCAN": 0.02}, "methods_with_dispersion_agree": {"on_the_sign": true, "spread_eV": 0.04, "as_a_percent_of_r²SCAN+rVV10's": 20}, "r²SCAN+rVV10's_median_with_the_gas's_zero-point_energy_eV": -0.17, "by_cell": {"cell 1": {"energy_above_the_free_gas_eV": {"r²SCAN+rVV10": -0.19, "rev-vdW-DF2": -0.18, "PBE0-D3(BJ)": -0.22, "r²SCAN": 0.03}, "r²SCAN+rVV10": {"zero-point_energy_above_the_free_gas's_eV": 0.03, "gas's_wavenumbers_per_cm": [40, 70, 90, 110, 120, 2480], "gas's_bonds_Å": [1.113], "nearest_contacts_Å": "N···Se 3.34, N···Se 3.37, N···Se 3.47, N···Se 3.48, N···Se 3.57, N···Se 3.69", "gas's_Bader_charge": -0.04, "from_its_centre_to_the_untouched_film's_nearest_atom_Å": 1.89, "film's_largest_move_Å": "Se 1.98", "film's_strain_energy_eV": 0.02, "film's_bonds_changed": "none", "gas's_atoms_from_its_centre_Å": "N -0.22 -0.22 0.46; N 0.22 0.22 -0.46", "film's_atoms_within_4_Å_of_that_centre": "Se 0.02 -3.05 -1.63; Se 0.86 1.36 3.20; Se -0.69 3.57 -0.48; Se 2.82 2.24 -1.19; Se -3.79 -0.25 0.48; Se -2.32 2.50 -1.83; Se 3.56 -1.65 0.43"}}, "cell 2": {"energy_above_the_free_gas_eV": {"r²SCAN+rVV10": -0.23, "rev-vdW-DF2": -0.23, "PBE0-D3(BJ)": -0.27, "r²SCAN": -0.02}, "r²SCAN+rVV10": {"zero-point_energy_above_the_free_gas's_eV": 0.02, "gas's_wavenumbers_per_cm": [40, 60, 90, 100, 130, 2480], "gas's_bonds_Å": [1.113], "nearest_contacts_Å": "N···Se 3.53, N···Se 3.54, N···Se 3.57, N···Se 3.58, N···Se 3.62, N···Ge 3.67", "gas's_Bader_charge": -0.05, "from_its_centre_to_the_untouched_film's_nearest_atom_Å": 3.61, "film's_largest_move_Å": "Se 0.14", "film's_strain_energy_eV": 0.01, "film's_bonds_changed": "none", "gas's_atoms_from_its_centre_Å": "N -0.30 0.46 0.07; N 0.30 -0.46 -0.07", "film's_atoms_within_4_Å_of_that_centre": "Se -1.78 -2.41 -2.18; Se 0.31 1.75 3.30; Se 1.95 3.24 0.31; Se -2.20 1.24 -2.91; Se 3.77 -0.26 1.17"}}, "cell 3": {"energy_above_the_free_gas_eV": {"r²SCAN+rVV10": -0.23, "rev-vdW-DF2": -0.24, "PBE0-D3(BJ)": -0.25, "r²SCAN": -0.03}, "r²SCAN+rVV10": {"zero-point_energy_above_the_free_gas's_eV": 0.02, "gas's_wavenumbers_per_cm": ["soft", 60, 60, 80, 90, 2490], "gas's_bonds_Å": [1.113], "nearest_contacts_Å": "N···Se 3.53, N···Se 3.60, N···Se 3.72, N···Se 3.80, N···Se 3.89, N···Se 4.00", "gas's_Bader_charge": -0.04, "from_its_centre_to_the_untouched_film's_nearest_atom_Å": 3.5, "film's_largest_move_Å": "Se 0.13", "film's_strain_energy_eV": 0.01, "film's_bonds_changed": "none", "gas's_atoms_from_its_centre_Å": "N -0.29 0.47 -0.08; N 0.29 -0.47 0.08", "film's_atoms_within_4_Å_of_that_centre": "Se -0.53 0.95 3.41; Se 1.95 1.04 -2.99; Se -3.83 -0.17 -0.24; Se -2.12 -0.81 -3.16; Se 3.49 1.89 0.52"}}, "cell 4": {"energy_above_the_free_gas_eV": {"r²SCAN+rVV10": -0.15, "rev-vdW-DF2": -0.13, "PBE0-D3(BJ)": -0.17, "r²SCAN": 0.09}, "r²SCAN+rVV10": {"zero-point_energy_above_the_free_gas's_eV": 0.03, "gas's_wavenumbers_per_cm": [50, 80, 100, 110, 110, 2470], "gas's_bonds_Å": [1.113], "nearest_contacts_Å": "N···Se 3.33, N···Ge 3.36, N···Se 3.42, N···Se 3.46, N···Se 3.50, N···Se 3.52", "gas's_Bader_charge": -0.06, "from_its_centre_to_the_untouched_film's_nearest_atom_Å": 3.28, "film's_largest_move_Å": "Se 0.19", "film's_strain_energy_eV": 0.03, "film's_bonds_changed": "none", "gas's_atoms_from_its_centre_Å": "N -0.25 0.41 0.29; N 0.25 -0.41 -0.29", "film's_atoms_within_4_Å_of_that_centre": "Se -2.52 -2.06 -1.12; Se 1.85 -1.47 2.64; Se 2.45 2.47 -0.80; Se 1.77 -0.27 -3.34; Ge 1.41 2.07 -2.91; Ge -1.78 1.45 3.09; Se -0.88 3.81 0.11; Se -0.93 2.52 -2.87; Se 0.48 2.53 3.00; Se -1.93 -2.29 2.65"}}, "cell 5": {"energy_above_the_free_gas_eV": {"r²SCAN+rVV10": -0.2, "rev-vdW-DF2": -0.19, "PBE0-D3(BJ)": -0.23, "r²SCAN": 0.02}, "r²SCAN+rVV10": {"zero-point_energy_above_the_free_gas's_eV": 0.03, "gas's_wavenumbers_per_cm": [60, 60, 90, 110, 130, 2480], "gas's_bonds_Å": [1.113], "nearest_contacts_Å": "N···Se 3.42, N···Se 3.49, N···Se 3.51, N···Se 3.61, N···Se 3.62, N···Se 3.63", "gas's_Bader_charge": -0.05, "from_its_centre_to_the_untouched_film's_nearest_atom_Å": 3.3, "film's_largest_move_Å": "Se 0.27", "film's_strain_energy_eV": 0.03, "film's_bonds_changed": "none", "gas's_atoms_from_its_centre_Å": "N 0.24 0.29 0.41; N -0.24 -0.29 -0.41", "film's_atoms_within_4_Å_of_that_centre": "Se 2.04 0.84 -2.81; Se -3.36 -1.17 0.69; Se -1.62 0.63 3.37; Se 1.13 -2.37 2.83; Se 0.39 3.88 0.07; Se 1.60 -3.04 -1.89; Ge 3.58 1.37 -1.08"}}}, "notes_on_the_results": {"doubts": ["At cell 1's lowest site, the film has settled 0.18 eV below its first form, even with the gas taken out, so that energy counts from the settled film."]}, "run_times": ["r²SCAN+rVV10 relaxation and vibrations of the free gas, in VASP (2 atoms): 443 s on 16 vCPUs (Intel Xeon).", "single points in r²SCAN+rVV10, then rev-vdW-DF2, then r²SCAN, then PBE0-D3(BJ), in VASP, 17 runs (2 to 104 atoms): 156 to 8,447 s each on 16 vCPUs (AMD EPYC, Intel Xeon).", "r²SCAN+rVV10 relaxation of the film alone, in VASP, 11 runs (102 atoms): 829 to 4,444 s each on 16 vCPUs (AMD EPYC, Intel Xeon).", "the search for sites and paths with the learned potential PET-MAD-S 1.6, 5 runs (104 atoms): 2,251 to 6,766 s each on 16 vCPUs (AMD EPYC, Intel Xeon).", "r²SCAN+rVV10 relaxation of the gas at a site, in VASP, 20 runs (104 atoms): 601 to 3,503 s each on 16 vCPUs (AMD EPYC, Intel Xeon).", "r²SCAN+rVV10 search for the saddle at a top, in VASP, 21 runs (104 atoms): 1,279 to 11,762 s each on 16 vCPUs (AMD EPYC, Intel Xeon).", "r²SCAN+rVV10 relaxations from both sides of the highest top, in VASP, 6 runs (104 atoms): 2,721 to 10,141 s each on 16 vCPUs (AMD EPYC, Intel Xeon).", "single points in r²SCAN+rVV10, in VASP, 10 runs (102 atoms): 739 to 1,700 s each on 16 vCPUs (AMD EPYC, Intel Xeon).", "r²SCAN+rVV10 vibrations of the gas in the held film, in VASP, 10 runs (104 atoms): 2,330 to 4,629 s each on 16 vCPUs (AMD EPYC, Intel Xeon)."]}